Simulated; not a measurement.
{"formula": "Ca3WO6", "space_group": "R-3", "property": "Seebeck coefficient against doping and temperature", "of": {"carriers": "electrons"}, "method": {"name": "Boltzmann equation at a constant relaxation time, on HSE06's bands with spin–orbit coupling, as our own script fitted them to its levels and r²SCAN's", "program": "The DFT code and BoltzTraP2 26.3.1", "known_error": "In our only tests with gaps over 1 eV in r²SCAN, on three oxides and TiCoSb, whose gaps reach 2.2 eV, it fell short of all 14 measured coefficients, typically by a third."}, "notes": ["BoltzTraP2 interpolated the bands from 91 k-points that symmetry leaves distinct, and misses further points near the edges by about 2 meV.", "Each mass is that of one parabolic band with as many electrons and the same conductivity or Seebeck coefficient.", "The values without an axis are for grains of all orientations side by side.", "While one sign of carrier conducts, the coefficient depends on how the relaxation time changes with energy, and not on its length. The second set of values has scattering in proportion to the density of states, which in doped crystals missed measurements by more, nearly always falling short, and sometimes had the wrong sign.", "The highest power factor is sought among the dopings of 10¹⁷ to 10²¹ per cm³ that give the coefficient the carriers' own sign, and leave the Fermi level within 0.5 eV of the gap.", "Doping only moves the Fermi level in the static crystal's bands, which is crude at 10²¹ per cm³. Phonon drag and polarons are left out, and whether the crystal can be so doped or so heated isn't calculated.", "The remaining notes are on the crystal's structure and ground state.", "In a wide-gap oxide of Ti, V, Nb, Ta, Mo or W, the gap in r²SCAN is typically 0 to 15% below the measured edge of absorption, by our tests."], "values": {"net_doping_per_cm3": [1e+18, 1e+19, 1e+20, 1e+21], "seebeck_coefficient_microvolt_per_K": {"300 K": [-666, -467, -272, -93], "600 K": [-733, -535, -337, -140], "900 K": [-770, -571, -373, -174]}, "seebeck_coefficient_with_scattering_by_density_of_states_microvolt_per_K": {"300 K": [-603, -405, -211, -38], "600 K": [-686, -488, -290, -95], "900 K": [-732, -533, -335, -137]}, "seebeck_coefficient_by_axis_microvolt_per_K": {"a": {"300 K": [-663, -465, -270, -90], "600 K": [-731, -533, -335, -138], "900 K": [-769, -570, -372, -174]}, "c": {"300 K": [-671, -473, -277, -98], "600 K": [-737, -538, -340, -143], "900 K": [-771, -573, -374, -175]}}, "conductivity_over_relaxation_time_1e18_per_ohm_m_s": {"300 K": [0.011, 0.11, 1.1, 8.4], "600 K": [0.0064, 0.064, 0.63, 5.0], "900 K": [0.004, 0.04, 0.39, 3.3]}, "conductivity_over_relaxation_time_by_axis_1e18_per_ohm_m_s": {"a": {"300 K": [0.012, 0.12, 1.1, 8.5], "600 K": [0.0066, 0.065, 0.64, 5.1], "900 K": [0.004, 0.04, 0.39, 3.3]}, "c": {"300 K": [0.011, 0.11, 1.0, 8.1], "600 K": [0.0062, 0.062, 0.61, 4.9], "900 K": [0.0039, 0.039, 0.38, 3.3]}}, "fermi_level_above_the_conduction_band_bottom_eV": {"300 K": [-0.14, -0.08, -0.02, 0.06], "600 K": [-0.35, -0.23, -0.11, 0.02], "900 K": [-0.58, -0.4, -0.22, -0.03]}, "conductivity_mass_in_electron_masses": {"300 K": [2.5, 2.5, 2.5, 3.4], "600 K": [4.4, 4.4, 4.5, 5.6], "900 K": [7.1, 7.1, 7.2, 8.5]}, "seebeck_mass_in_electron_masses": {"300 K": [3.8, 3.8, 3.8, 3.3], "600 K": [3.2, 3.2, 3.2, 2.8], "900 K": [2.8, 2.8, 2.8, 2.5]}, "highest_power_factor_over_relaxation_time_1e10_W_per_m_K2_s": {"300 K": 11, "600 K": 11, "900 K": 10}, "doping_at_that_power_factor_per_cm3": {"300 K": 3e+20, "600 K": 5e+20, "900 K": 7e+20}, "seebeck_coefficient_at_that_power_factor_microvolt_per_K": {"300 K": -173, "600 K": -195, "900 K": -201}, "gap_of_these_bands_eV": 4.83}, "structure": {"cell": {"a": 9.358, "c": 10.968}, "sites": [["Ca", "18f", 0.0415, 0.2697, 0.2057], ["W", "3a", 0, 0, 0], ["W", "3b", 0, 0, 0.5], ["O", "18f", 0.0261, 0.1773, 0.896], ["O", "18f", 0.0275, 0.1852, 0.4039]], "relaxed_in": "r²SCAN", "starting_structure": "a calculated one from the Alexandria database"}, "ground_state": {"method": "r²SCAN", "program": "dft", "energy_above_hull_meV_per_atom": 0, "magnetic_order": "none"}, "notes_on_the_results": {"notes": ["The bands are r²SCAN's, corrected by a fit to HSE06's own levels at 36 k-points. Near the edges the fit misses a point that is left out of it by about 1 meV, on average.", "The bands have a gap of 4.83 eV, against a gap of 3.74 eV in r²SCAN with spin–orbit coupling.", "Within 0.3 eV of their bottom, the conduction bands have minima at the zone-boundary point k = (0.5, 0.5, 0) (3 valleys). Here k is in the reciprocal axes of the conventional cell. Valleys with a barrier of under 15 meV between them count as one."]}, "run_times": {"this_property": ["r²SCAN+SOC single point with band energies, 4 runs (20 atoms, 54 k-points): from 13 s (bands at 6 k-points) to 34 s (bands at 49 k-points) on 16 vCPUs (AMD EPYC), summing to 98 s.", "Gaussian-process model of a hybrid's correction to the bands, 3 runs: 2 s each on 4 vCPUs (AMD EPYC), summing to 6 s.", "HSE06+SOC single point with band energies, 4 runs (20 atoms, 3×3×3 k-mesh, light settings): from 88 s (bands at 6 k-points) to 1.9 min (bands at 9 k-points) on 32 vCPUs (AMD EPYC), summing to 6.5 min.", "BoltzTraP2, band interpolation and Boltzmann transport (20 atoms, 22 bands, 91 irreducible k-points): 6 s on 4 vCPUs (AMD EPYC).", "BoltzTraP2, band interpolation and search for valleys (20 atoms, 22 bands, 91 irreducible k-points): 3 s on 4 vCPUs (AMD EPYC).", "Together these used 3.9 vCPU-hours."]}}